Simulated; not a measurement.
{"formula": "K2PtF8", "space_group": "C2/m", "property": "refractive index and optical absorption", "method": {"name": "r²SCAN by independent particles, moved to HSE06's gap, without excitons, local fields, phonons or spin–orbit coupling", "program": "dft", "known_error": "We have no test on magnets, and in our tests on 54 other crystals with direct gaps over 1.2 eV, it missed the refractive index measured below the gap by 3% on average."}, "notes": ["Spin–orbit coupling, which is left out, may change the gap and this spectrum.", "The onsets share the error of HSE06's gap. In our one test on a magnet of a 4d or 5d metal HSE06's gap was about 2 eV wider than the measured one, and in 44 magnetic insulators of 3d metals it missed by 0.7 eV on average.", "The remaining notes are on the crystal's structure and ground state.", "The magnetic orders were compared without spin–orbit coupling, which is strong on Pt, and can change which is lowest.", "r²SCAN can choose the wrong magnetic order, or give one to a crystal that really has none."], "caution": "Some of these results are doubtful; see the notes after them.", "values": {"refractive_index_at_long_wavelengths": 1.6, "electronic_permittivity": 2.56, "refractive_index_at_589_nm": 1.65, "refractive_index_at_589_nm_by_polarisation": {"along b": 1.53, "at 30° from a": 1.66, "at 54° from c": 1.76}, "birefringence_at_long_wavelengths": 0.155, "birefringence_at_589_nm": 0.23, "abbe_number": null, "onset_of_direct_absorption_at_1_per_μm_eV": 1.67, "onset_above_band_gap_eV": 0.01, "onset_of_direct_absorption_at_10_per_μm_eV": 2.43, "direct_absorption_at_589_nm_per_μm": 0.26, "efficiency_of_an_ideal_solar_cell_0.5_μm_thick_by_direct_absorption_percent": 14.4}, "structure": {"cell": {"a": 11.014, "b": 7.98, "c": 4.914, "beta": 114.12}, "sites": [["K", "4i", 0.3316, 0, 0.695], ["Pt", "2a", 0, 0, 0], ["F", "4i", 0.1046, 0, 0.78], ["F", "4i", 0.4296, 0, 0.2948], ["F", "8j", 0.1162, 0.1653, 0.2551]], "relaxed_in": "r²SCAN", "starting_structure": "a calculated one from the Alexandria database"}, "ground_state": {"method": "r²SCAN", "program": "dft", "energy_above_hull_meV_per_atom": 37, "magnetic_order": "antiferromagnetic", "kind_of_order_is_decided_in_this_method": false}, "notes_on_the_results": {"notes": ["Every transition is moved up by 1.40 eV, which makes the least direct gap 1.67 eV, as in HSE06. That is also its band gap, to within 0.02 eV.", "The transition across r²SCAN's least direct gap is forbidden or nearly so: its Kane energy 2|p|²/m is under 0.01 eV. No transition at that point up to 3.0 eV higher has a mean Kane energy of 1 eV.", "Some polarisation reaches 1 per μm at 1.67 eV, and each has done so by 2.00 eV. But they don't all reach it at once until 3.84 eV.", "Up to 9 eV, the mean ε₂, smoothed by 0.1 eV, has 6 peaks, of which the lowest in energy and the most prominent are 0.78 at 2.4 eV, 2.2 at 3.9 eV, 3.8 at 4.9 eV and 2.6 at 7.7 eV.", "Light of 589 nm lies above the direct gap, so the index there is the real part of a complex one, which we haven't tested and which can change fast with the wavelength. The mean index doesn't rise from 656 nm to 486, where it is 1.67 and 1.38, so it has no Abbe number.", "Sunlight (AM1.5G) offers 23.8 mA/cm² above the band gap of 1.66 eV, of which a film 500 nm thick on a mirror, with no reflection at its front, absorbs 11.7. With only the radiative loss of a perfect absorber with that gap, a film's efficiency would be 14.4%. That is as uncertain as the absorption near the edge.", "The shift exceeds the gap that it corrects, so the strength of the absorption near the edge is uncertain. Where that absorption is strong, the index is uncertain too, even at long wavelengths. In a magnet one shift for all transitions is crude, and those within an ion's own shell, which colour many such crystals, are missing. If p, d or f levels of Pt form a band edge, spin–orbit coupling mixes them, which can brighten a weak or forbidden transition, though not one that parity forbids, and can shrink the spread between polarisations.", "The remaining notes are on the crystal's structure and ground state.", "Started from a learned potential's guess instead, DFT relaxes the crystal into another form, with space group C2/m and 16.43 Å³ per atom, which is 4 meV per atom lower.", "Without a U, the gap in r²SCAN of a compound with moments on an open d shell can be several times too narrow.", "By the formula's charges, its Pt has four 5d electrons, and in an octahedron spin–orbit coupling usually leaves such an ion with no moment (J = 0). So the real crystal may well have no moments on Pt, and no order of them. In our tests K₂OsBr₆ and Ba₂YIrO₆ kept their moments even with the coupling, though both are really non-magnetic (Warzanowski et al., doi:10.1103/PhysRevB.108.125120, 2023; and Hammerath et al., arXiv:1707.06027, 2017)."]}, "run_times": {"this_property": ["HSE06 single point with band energies (22 atoms, 3×3×3 k-mesh, bands at 8 k-points, spin-polarised): 1.9 min on 16 vCPUs (Intel Xeon).", "r²SCAN single point with independent-particle optics (22 atoms, 288 k-points, 72-point k-mesh for the optics, 181 bands, k·p interpolation between the k-points, spin-polarised): 5.8 min on 16 vCPUs (Intel Xeon).", "r²SCAN single point with independent-particle optics (22 atoms, 288 k-points, 1 k-point for the optics, 37 empty bands, spin-polarised): 5.5 min on 16 vCPUs (Intel Xeon).", "Together these used 3.5 vCPU-hours."]}}